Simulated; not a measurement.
{"formula": "Zr3Ni2RhAl3", "space_group": "P-62m", "property": "optical response and colour of a metal", "method": {"name": "r²SCAN", "program": "dft", "known_error": "In our tests on 21 metals, its reflectance near 633 nm missed the measured one by 4 percentage points in the median, but by 19 to 28 in copper, TiN and AuAl₂, and in an earlier test by 38 in VN."}, "notes": ["The spectrum is that of independent particles, without local fields or spin–orbit coupling. The free electrons' damping isn't calculated, but taken as 0.1 eV. The transitions between bands are smeared by 0.1 eV, and their lifetimes, which would smooth peaks and dips, are left out.", "A reflectance is a flat surface's at normal incidence, and the colour is that of its mirror reflection in daylight. They and ε are means over polarisations. The film is free-standing and has that mean ε, and the sunlight is AM1.5G. The sphere is far smaller than the wavelength, and a value for a range is a mean over photon energy.", "The lowest plasmon is taken as the first energy at which ε₁ rises through zero with an ε₂ under 2, or under 5 if that zero is sharp. The strongest peak of energy loss can lie far higher. Over 8 eV ε₁ often grazes zero, so the plasmon can be many eV wide, and another zero could have counted. Its energy hasn't been tested against measurement."], "values": {"unscreened_plasma_energy_of_free_electrons_eV": 3.35, "least_unscreened_plasma_energy_over_polarisations_eV": 2.14, "polarisation_of_plasmon_and_onset": "along c", "lowest_plasmon_eV": 16.44, "interband_onset_eV": null, "reflectance_percent": {"450 nm": 54, "550 nm": 58, "633 nm": 58, "650 nm": 59}, "permittivity_at_633_nm": {"ε1": 2.0, "ε2": 29}, "interband_ε2": {"0.5 eV": 57, "0.75 eV": 27, "1 eV": 22, "1.25 eV": 22, "1.5 eV": 24, "2 eV": 27, "3 eV": 15, "5 eV": 9.0}, "colour_CIELAB": {"L*": 80, "a*": -2, "b*": 3, "C*": 3}, "sunlight_absorbed_by_an_opaque_piece_percent": 44, "daylight_through_a_10_nm_film_percent": 17, "width_of_hyperbolic_range_eV": 0.0, "absorption_of_a_small_sphere_in_water_um2_per_um3": {"400 to 700 nm": 13, "700 to 1350 nm": 4.2}, "mean_interband_ε2_from_800_to_2500_nm": 28}, "structure": {"cell": {"a": 6.872, "c": 3.602}, "sites": [["Zr", "3f", 0.4144, 0, 0], ["Ni", "2d", "1/3", "2/3", 0.5], ["Rh", "1a", 0, 0, 0], ["Al", "3g", 0.7445, 0, 0.5]], "relaxed_in": "r²SCAN", "starting_structure": "a calculated one from the Open Quantum Materials Database"}, "ground_state": {"method": "r²SCAN", "program": "dft", "energy_above_hull_meV_per_atom": 24, "magnetic_order": "none"}, "notes_on_the_results": {"notes": ["The free electrons' plasma energy is 3.35 eV (2.1 across c and 4.9 along c). The plasmon is given for light polarised along c, where the crystal conducts best. That polarisation's ε₁ first rises through zero at 1.21 eV, but with an ε₂ of 19 that is too damped to count as a plasmon. The lowest zero that is sharp, or has little loss, is the plasmon at 16.44 eV.", "Up to 8 eV, the mean ε₂ of the transitions between bands has local peaks of 35 at 1.8 eV and 6.8 at 7.6 eV. For light polarised along c, the ε₂ of the transitions between bands is already over 1 at 0.3 eV, the lowest energy that is looked at, so no onset is given. A clear window, in which it stays under 1 just above the plasmon, is looked for only where the plasmon lies under 5 eV.", "At 633 nm, depending on the polarisation, it reflects 61% across c and 52% along c, a contrast of 9 points.", "The absorption of a small sphere of it in water has no strong, clear peak between 0.5 and 5 eV, but rises to 55 μm² per μm³ by 5 eV. The sphere's plasmon needs ε₁ near −3.5 and a small ε₂.", "From 2.16 eV to 3.11 eV, ε₁ is negative for one polarisation and positive for another, and that is the widest of several such stretches. But to count as hyperbolic it has to be larger in size than ε₂ in both, and no such range is 0.05 eV wide. Within that stretch it comes nearest at 2.34 eV, where ε is −6.3 + 25i across c and 5.3 + 21i along c."]}, "run_times": {"this_property": ["r²SCAN single point with independent-particle optics (9 atoms, 588 k-points, 126 bands, k·p interpolation between the k-points): 92 s on 4 vCPUs (AMD EPYC)."]}}